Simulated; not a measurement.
{"formula": "AgSc(CO3)2", "space_group": "C2/c", "property": "Seebeck coefficient against doping and temperature", "of": {"carriers": "electrons"}, "method": {"name": "Boltzmann equation at a constant relaxation time, on HSE06's bands with spin–orbit coupling, as our own script fitted them to its levels and r²SCAN's", "program": "The DFT code and BoltzTraP2 26.3.1", "known_error": "In our only tests with gaps over 1 eV in r²SCAN, on three oxides and TiCoSb, whose gaps reach 2.2 eV, it fell short of all 14 measured coefficients, typically by a third."}, "notes": ["BoltzTraP2 interpolated the bands from 168 k-points that symmetry leaves distinct, and misses further points near the edges by about 1 meV.", "Each mass is that of one parabolic band with as many electrons and the same conductivity or Seebeck coefficient.", "The values without an axis are for grains of all orientations side by side. In so low a symmetry the axes are the conductivity's principal ones, which are found anew at each doping and temperature.", "While one sign of carrier conducts, the coefficient depends on how the relaxation time changes with energy, and not on its length. The second set of values has scattering in proportion to the density of states, which in doped crystals missed measurements by more, nearly always falling short, and sometimes had the wrong sign.", "Doping only moves the Fermi level in the static crystal's bands, which is crude at 10²¹ per cm³. Phonon drag and polarons are left out, and whether the crystal can be so doped or so heated isn't calculated.", "The remaining notes are on the crystal's structure and ground state.", "r²SCAN puts Cu's and Ag's filled d levels too high, so such a compound's gap is typically 0.8 to 1.5 eV too narrow, and can close."], "caution": "The crystal's structure or ground state is in some doubt; see the notes after the results.", "values": {"net_doping_per_cm3": [1e+18, 1e+19, 1e+20, 1e+21], "seebeck_coefficient_microvolt_per_K": {"300 K": [-510, -317, -162, -87], "600 K": [-670, -473, -288, -141], "900 K": [-745, -547, -353, -174]}, "seebeck_coefficient_with_scattering_by_density_of_states_microvolt_per_K": {"300 K": [-421, -227, -57, -16], "600 K": [-539, -342, -156, -46], "900 K": [-622, -424, -232, -81]}, "seebeck_coefficient_by_axis_microvolt_per_K": {"best conducting": {"300 K": [-500, -307, -156, -98], "600 K": [-683, -486, -303, -153], "900 K": [-761, -563, -367, -184]}, "second": {"300 K": [-516, -323, -171, -92], "600 K": [-680, -482, -296, -143], "900 K": [-749, -551, -356, -173]}, "third": {"300 K": [-517, -324, -162, -56], "600 K": [-640, -442, -253, -110], "900 K": [-711, -513, -319, -151]}}, "conductivity_over_relaxation_time_1e18_per_ohm_m_s": {"300 K": [0.03, 0.29, 2.7, 19], "600 K": [0.022, 0.22, 2.1, 17], "900 K": [0.017, 0.17, 1.7, 15]}, "conductivity_over_relaxation_time_by_axis_1e18_per_ohm_m_s": {"best conducting": {"300 K": [0.036, 0.36, 3.1, 24], "600 K": [0.026, 0.26, 2.5, 23], "900 K": [0.022, 0.22, 2.2, 20]}, "second": {"300 K": [0.028, 0.28, 2.6, 20], "600 K": [0.022, 0.22, 2.2, 18], "900 K": [0.018, 0.18, 1.8, 16]}, "third": {"300 K": [0.025, 0.24, 2.3, 11], "600 K": [0.018, 0.17, 1.6, 9.8], "900 K": [0.012, 0.12, 1.1, 8.2]}}, "fermi_level_above_the_conduction_band_bottom_eV": {"300 K": [-0.08, -0.02, 0.06, 0.19], "600 K": [-0.25, -0.13, 0.0, 0.16], "900 K": [-0.45, -0.27, -0.09, 0.12]}, "conductivity_mass_in_electron_masses": {"300 K": [0.95, 0.96, 1.1, 1.5], "600 K": [1.3, 1.3, 1.3, 1.7], "900 K": [1.6, 1.6, 1.7, 1.9]}, "seebeck_mass_in_electron_masses": {"300 K": [1.1, 1.2, 1.5, 3.1], "600 K": [2.0, 2.0, 2.1, 2.8], "900 K": [2.3, 2.4, 2.4, 2.5]}, "highest_power_factor_over_relaxation_time_1e10_W_per_m_K2_s": {"300 K": 14, "600 K": 34, "900 K": 44}, "doping_at_that_power_factor_per_cm3": {"300 K": 1e+21, "600 K": 1e+21, "900 K": 1e+21}, "seebeck_coefficient_at_that_power_factor_microvolt_per_K": {"300 K": -87, "600 K": -141, "900 K": -174}, "with_a_coefficient_of_at_least_100_microvolt_per_K": {"highest_power_factor_over_relaxation_time_1e10_W_per_m_K2_s": {"300 K": 12}, "doping_at_that_power_factor_per_cm3": {"300 K": 6e+20}, "seebeck_coefficient_at_that_power_factor_microvolt_per_K": {"300 K": -100}}, "gap_of_these_bands_eV": 4.9}, "structure": {"cell": {"a": 9.02, "b": 8.055, "c": 6.825, "beta": 117.05}, "sites": [["Ag", "4e", 0, 0.0725, 0.25], ["Sc", "4e", 0, 0.5793, 0.25], ["C", "8f", 0.2346, 0.357, 0.2672], ["O", "8f", 0.0846, 0.3755, 0.1069], ["O", "8f", 0.1589, 0.2325, 0.7514], ["O", "8f", 0.2388, 0.0584, 0.5602]], "relaxed_in": "r²SCAN", "starting_structure": "a calculated one from the Alexandria database"}, "ground_state": {"method": "r²SCAN", "program": "dft", "energy_above_hull_meV_per_atom": 34, "magnetic_order": "none"}, "notes_on_the_results": {"notes": ["The bands are r²SCAN's, corrected by a fit to HSE06's own levels at 38 k-points. Near the edges the fit misses a point that is left out of it by about 2 meV, on average.", "The bands have a gap of 4.90 eV, against a gap of 3.54 eV in r²SCAN with spin–orbit coupling.", "Within 0.3 eV of their bottom, the conduction bands have minima at Γ (one valley), at the zone-boundary point k = (0, 1, 0) (one valley, 0.08 eV higher) and at the zone-boundary point k = (1, 0, −0.5) (one valley, 0.18 eV higher). Here k is in the reciprocal axes of the conventional cell. Valleys with a barrier of under 15 meV between them count as one.", "The highest power factor is sought among the dopings of 10¹⁷ to 10²¹ per cm³ that give the coefficient the carriers' own sign, and leave the Fermi level within 0.5 eV of the gap. At 300, 600 and 900 K it is still rising at one of those limits. At 300 K its coefficient is under 100 μV/K in size, so the carriers' own conduction of heat would leave a poor thermoelectric.", "The remaining notes are on the crystal's structure and ground state.", "The crystal lies 34 meV per atom above another structure of this formula, one from our own calculations in space group R-3."]}, "run_times": {"this_property": ["r²SCAN+SOC single point with band energies, 7 runs (20 atoms, 45 k-points): from 8 s (bands at 8 k-points) to 31 s (bands at 80 k-points) on 16 vCPUs (AMD EPYC), summing to 2.0 min.", "Gaussian-process model of a hybrid's correction to the bands, 3 runs: 2 s each on 4 vCPUs (AMD EPYC), summing to 6 s.", "HSE06+SOC single point with band energies, 2 runs (20 atoms, 18 k-points, light settings): 65 s (bands at 12 k-points) and 1.8 min (bands at 18 k-points) on 16 vCPUs (AMD EPYC).", "BoltzTraP2, band interpolation and Boltzmann transport (20 atoms, 11 bands, 168 irreducible k-points): 5 s on 4 vCPUs (AMD EPYC).", "BoltzTraP2, band interpolation and search for valleys (20 atoms, 11 bands, 168 irreducible k-points): 2 s on 4 vCPUs (AMD EPYC).", "Together these used 78 vCPU-minutes."]}}